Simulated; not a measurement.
{"formula": "Cm3Si6N11", "space_group": "P4bm", "property": "relaxed structure and formation energy", "method": {"name": "r²SCAN", "program": "dft", "known_error": "On compounds of Pa to Cm in our tests, with or without rVV10, it missed over 50 measured formation enthalpies by 0.07 to 0.08 eV per atom and 147 volumes by 2.2% on average."}, "notes": ["DFT took every step of the relaxation. No distortion of lower symmetry was looked for, except any that an order of spins or orbitals brings, so the crystal may be unstable against one.", "The values with spin–orbit coupling rest on a further run, with no atom moved and the spins started along c. All the others leave it out. With Pa to Cm we haven't tested the coupling's effect on the formation energy against measurement, and it can differ much between functionals and between programs.", "The hull is built from a list of measured and predicted phases of these elements, in the same method. Most of those were relaxed by a learned potential and then loosely by DFT, which in a few left the potential's cell as it was.", "In our tests the cohesive energies of Th to Cm missed by up to 1 eV per atom.", "The density takes Cm's mass number as 247.", "A label such as Cm1 counts that element's sites, in the structure's order.", "Our list of phases has no other structure of this formula, so none was compared.", "Nearly all the compounds of Cm from which the hull is built are copies of like elements' compounds, so a missing competing phase is likelier than usual.", "Curium has no stable isotope, so this crystal is radioactive.", "The gap in r²SCAN is typically 20 to 30% too narrow, by our tests.", "With spin–orbit coupling a gap in r²SCAN is usually too narrow, so it needn't be nearer the real one than the gap without.", "r²SCAN can choose the wrong magnetic order, or give one to a crystal that really has none."], "caution": "Some of these results are doubtful; see the notes after them.", "values": {"formation_energy_eV_per_atom": -1.456, "energy_above_hull_meV_per_atom": 0, "cohesive_energy_eV_per_atom": 6.06, "band_gap_eV": 2.68, "gap_is_direct": false, "least_direct_gap_eV": 2.78, "density_g_per_cm3": 7.24, "volume_Å3_per_atom": 12.21, "magnetic_order": "ferrimagnetic", "kind_of_order_is_decided_in_this_method": false, "net_moment_μB_per_formula_unit": 7.0, "formation_energy_with_spin_orbit_eV_per_atom": -1.446, "band_gap_with_spin_orbit_eV": 2.42, "dimensions_of_bonding": 3, "is_polar": true, "nearest_neighbours_Å": {"Si–N": 1.68, "Cm–N": 2.43}, "neighbours": {"Cm1": "8 N (4 at 2.57 and 4 at 2.59 Å)", "Cm2": "8 N at 2.43 to 2.89 Å and 1 Si at 2.85 Å", "Si1": "4 N (1 at 1.68, 2 at 1.73 and 1 at 1.76 Å) and 1 Cm at 2.85 Å [SiN₄ tetrahedron, angles 104 to 115°]", "Si2": "4 N at 1.71 to 1.76 Å [SiN₄ tetrahedron, angles 101 to 114°]", "N1": "2 Si at 1.68 Å (170° apart) and 2 Cm at 2.60 Å", "N2": "3 Si at 1.76 Å and 1 Cm at 2.78 Å", "N3": "2 Si at 1.73 Å (118° apart) and 3 Cm (1 at 2.59, 1 at 2.61 and 1 at 2.89 Å)", "N4": "2 Si at 1.71 and 1.74 Å (133° apart) and 2 Cm at 2.43 and 2.57 Å"}, "shortest_distances_of_other_pairs_Å": {"Si–Si": 2.97, "Cm–Cm": 3.67}, "lowest_mixture_of_other_formulas": [{"formula": "CmSi3N5", "space_group": "P2_12_12_1", "share_of_atoms": 0.9, "formation_energy_eV_per_atom": -1.397, "structure_is_by_analogy": true}, {"formula": "CmN", "space_group": "Fm-3m", "share_of_atoms": 0.1, "formation_energy_eV_per_atom": -1.573, "structure_is_by_analogy": true}], "energy_above_that_mixture_meV_per_atom": -41}, "structure": {"cell": {"a": 10.023, "c": 4.86}, "sites": [["Cm", "2a", 0, 0, 0], ["Cm", "4c", 0.1816, 0.6816, 0.0135], ["Si", "4c", 0.3821, 0.8821, 0.0573], ["Si", "8d", 0.079, 0.2091, 0.5463], ["N", "2b", 0.5, 0, 0.0888], ["N", "4c", 0.3477, 0.8477, 0.7098], ["N", "8d", 0.0773, 0.2276, 0.1933], ["N", "8d", 0.0799, 0.8199, 0.6619]], "relaxed_in": "r²SCAN", "before_relaxation": {"source": "a guess, made by putting other elements into another crystal's structure, with its cell estimated from like compounds, by learned potentials and a fit to DFT's volumes", "space_group": "P4bm", "cell": {"a": 10.028, "c": 4.857}, "sites": [["Cm", "2a", 0, 0, 0], ["Cm", "4c", 0.182, 0.682, 0.0127], ["Si", "4c", 0.3819, 0.8819, 0.0626], ["Si", "8d", 0.0792, 0.2088, 0.5507], ["N", "2b", 0.5, 0, 0.0905], ["N", "4c", 0.3472, 0.8472, 0.7151], ["N", "8d", 0.0767, 0.2271, 0.1965], ["N", "8d", 0.0797, 0.8199, 0.6676]]}}, "notes_on_the_results": {"notes": ["Through its 8 N, Cm1 shares faces with 4 Cm, edges with 4 Si, and corners with 8 Si. Through its 8 N, Cm2 shares faces with 2 Cm and 1 Si, edges with 4 Si, and corners with 5 Cm and 6 Si. Through its 4 N, Si1 shares a face with 1 Cm, edges with 2 Cm, and corners with 2 Cm and 5 Si (Si–N–Si 118 to 170°). Through its 4 N, Si2 shares edges with 2 Cm, and corners with 4 Cm and 5 Si (Si–N–Si 117 to 133°).", "The formation energy is relative to antiferromagnetic distorted double hcp Cm, diamond Si and N₂ molecules.", "The relaxed crystal is itself among the listed phases, one built by analogy with a form of Sm₃Si₆N₁₁.", "The magnetic order is undecided, since the lowest states are too close to rank with confidence.", "The gap depends on the order: in r²SCAN and on the same k-points, another state, with opposed spins and no net moment, has a gap that is 0.23 eV wider.", "The band gap is indirect, from Z to Γ. Both edges of the gap belong to the minority spin. The least direct gap within one spin lies at Z.", "Its band edges weren't searched for again with spin–orbit coupling, so its gap with that may be too wide."]}, "run_times": {"relaxation_and_ground_state": ["r²SCAN single point, 3 runs (40 atoms, 24 k-points, spin-polarised): from 89 s (light settings) to 2.8 min on 4 vCPUs (Intel Xeon), summing to 5.8 min.", "r²SCAN single point, 20 runs (spin-polarised): from 18 s (40 atoms, 32 k-points, light settings) to 4.2 min (80 atoms, 54 k-points) on 16 vCPUs, summing to 26 min.", "r²SCAN relaxation (40 atoms, 24 k-points, spin-polarised, 7 steps): 7.0 min on 16 vCPUs (Intel Xeon).", "r²SCAN single point with band energies, 3 runs (40 atoms, spin-polarised): from 59 s (12 k-points, bands at 12 k-points) to 5.9 min (108 k-points, bands at 40 k-points) on 16 vCPUs (Intel Xeon), summing to 9.3 min.", "r²SCAN+SOC single point with band energies (40 atoms, 12 k-points, bands at 12 k-points): 5.1 min on 16 vCPUs (Intel Xeon).", "Together these used 13 vCPU-hours."]}}